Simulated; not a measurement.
{"formula": "BaCoTeO6", "space_group": "C2", "property": "surface energy and band edges", "of": {"face": "(1 1 0)", "terminations": ["half a plane of BaO2, with Co at 1.42 Å beneath it as cut", "half a plane of BaO2, with Te at 1.48 Å beneath it as cut"]}, "method": {"name": "r²SCAN+U (U = 2.3 eV on Co) on a slab", "program": "dft"}, "notes": ["The cut leaves half of one plane on each side, and a face that ends in a whole plane can have very different values.", "The cut breaks 10.2 Ba–O (2.68 to 2.70 Å), 3.4 Co–O (1.90 Å) and 3.4 Te–O (1.95 Å) bonds per nm², for the two new faces together.", "The slab's two sides differ, so its energy and stress are their means, and any pair of numbers is in the order of the terminations.", "With a U, the d or f electrons at a face may have several states, and no other was sought.", "The slab is bare and stoichiometric. A learned potential (PET-OMat) chose its cut.", "The values leave out spin–orbit coupling.", "The remaining notes are on the crystal's structure and ground state.", "The crystal's structure is within 0.1 Å of space group P312.", "In our tests on oxides, the gap in r²SCAN with a U missed measured ones by 0.5 eV on average, and was about as often too wide as too narrow.", "r²SCAN+U can choose the wrong magnetic order, or give one to a crystal that really has none.", "With a U, an order of the d orbitals can distort a crystal far more than it really does."], "caution": "Some of these results are doubtful; see the notes after them.", "structure": {"cell": {"a": 5.086, "b": 8.734, "c": 5.837, "beta": 90.56}, "sites": [["Ba", "2a", 0, 0, 0], ["Co", "2b", 0, 0.6698, 0.5], ["Te", "2b", 0, 0.3325, 0.5], ["O", "4c", 0.1124, 0.5029, 0.6855], ["O", "4c", 0.1875, 0.8032, 0.685], ["O", "4c", 0.1967, 0.1903, 0.6862]], "relaxed_in": "r²SCAN+U (U = 2.3 eV on Co)", "starting_structure": "a calculated one from the Alexandria database", "slab": {"atoms": 90, "thickness_A": 22.0, "surface_cell": {"a": 7.7, "b": 7.74, "gamma": 81.8}}}, "values": {"mean_surface_energy_J_per_m2": null, "ionisation_energy_eV": null, "electron_affinity_eV": null}, "ground_state": {"method": "r²SCAN+U", "program": "dft", "energy_above_hull_meV_per_atom": 3, "magnetic_order": "antiferromagnetic"}, "notes_on_the_results": {"notes": ["Those differ slightly, which adds to the error of any difference between the runs, and can by itself fail a check.", "As cut, the slab has an electric field inside, from a polar cut or from charge that passes between its sides, and it wasn't relaxed. Another termination of this face needn't have one. Such a field tilts a slab's levels, and makes its energy depend on its thickness. So its figures are unreliable, and none is given as a value.", "The remaining notes are on the crystal's structure and ground state.", "The crystal's relaxation began in space group P312 with 9 atoms in the primitive cell, and didn't keep that symmetry."], "on_the_method": {"known_error": "None applies, since it gives no value."}}, "run_times": {"this_property": ["The learned potential PET-OMat, first guess at the structure, which DFT may not use (18 atoms): 17 s on 4 vCPUs (Intel Xeon).", "The learned potential PET-OMat, screening and relaxations of candidate slabs, 6 runs: from 65 s (at most 96 atoms, 1 face) to 5.7 min (at most 96 atoms, 12 faces) on 16 vCPUs, summing to 15 min.", "r²SCAN+U single point, with its SCF unconverged, 3 runs (90 atoms, spin-polarised, cell with vacuum): from 23 min (6 k-points) to 39 min (9 k-points) on 16 vCPUs, summing to 89 min.", "r²SCAN+U single point, 2 runs (90 atoms, spin-polarised, cell with vacuum): 55 min (6 k-points) and 4.4 h (9 k-points) on 32 vCPUs.", "r²SCAN+U single point, 2 runs (18 atoms, spin-polarised): 43 s (42 k-points) and 82 s (54 k-points) on 4 vCPUs.", "r²SCAN+U single point, 9 runs (spin-polarised): from 13 s (18 atoms, 60 k-points) to 26 min (90 atoms, 48 k-points, cell with vacuum) on 16 vCPUs, summing to 62 min.", "r²SCAN+U single point (90 atoms, 56 k-points, spin-polarised, cell with vacuum): 23 min on 32 vCPUs (AMD EPYC).", "r²SCAN+U relaxation in a fixed cell, 3 runs (spin-polarised): from 55 s (18 atoms, 60 k-points, 8 steps) to 2.1 min (36 atoms, 8 k-points, cell with vacuum, 7 steps) on 16 vCPUs (AMD EPYC), summing to 4.8 min.", "r²SCAN+U single point with band energies (54 atoms, 12 k-points, bands at 29 k-points, spin-polarised, cell with vacuum): 2.1 min on 16 vCPUs (AMD EPYC).", "r²SCAN+U single point with band energies (18 atoms, 36 k-points, bands at 1 k-point, spin-polarised): 27 s on 4 vCPUs (AMD EPYC).", "HSE06 single point with band energies (18 atoms, 36 k-points, bands at 2 k-points, spin-polarised): 69 s on 16 vCPUs (AMD EPYC).", "HSE06 single point (36 atoms, 6 k-points, spin-polarised, cell with vacuum): 51 min on 16 vCPUs (AMD EPYC).", "r²SCAN+U single point, unfinished (90 atoms, 6 k-points, spin-polarised, cell with vacuum): 5.0 h on 32 vCPUs (AMD EPYC).", "Together these used 404 vCPU-hours.", "These runs were for 5 cuts of its faces together."]}}